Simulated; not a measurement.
{"formula": "LaRh3", "space_group": "P6_3/mmc", "property": "plasma frequency and Fermi velocity", "method": {"name": "r²SCAN", "program": "The DFT code and BoltzTraP2 26.3.1", "known_error": "In our tests on 28 metals, its plasma frequencies missed the measured ones by 13% in the median and were mostly too high, most of all in the magnets Fe and FeSn, at 1.7 and 2.6 times the measured."}, "notes": ["BoltzTraP2 interpolated the bands from 4884 irreducible k-points. The sums over the Fermi surface are at 300 K, without spin–orbit coupling. The plasma frequency is Drude's, unscreened. All electrons are taken to have one mean free path λ, which isn't calculated. Correlations that make electrons heavier are left out."], "values": {"plasma_frequency_eV": 3.56, "rms_fermi_velocity_1e5_m_per_s": 3.2, "resistivity_times_mean_free_path_1e-16_ohm_m2": 13.5, "lowest_plasma_frequency_eV": 3.19, "highest_plasma_frequency_eV": 3.73, "resistivity_times_mean_free_path_along_best_axis_1e-16_ohm_m2": 12.4, "resistivity_times_mean_free_path_along_worst_axis_1e-16_ohm_m2": 16.3}, "structure": {"cell": {"a": 5.318, "c": 17.702}, "sites": [["La", "2c", "1/3", "2/3", 0.25], ["La", "4f", "1/3", "2/3", 0.0429], ["Rh", "2a", 0, 0, 0], ["Rh", "2b", 0, 0, 0.25], ["Rh", "2d", "1/3", "2/3", 0.75], ["Rh", "12k", 0.1665, 0.333, 0.6286]], "relaxed_in": "r²SCAN", "starting_structure": "a calculated one from the Materials Project"}, "ground_state": {"method": "r²SCAN", "program": "dft", "energy_above_hull_meV_per_atom": 0, "magnetic_order": "none"}, "notes_on_the_results": {"notes": ["The plasma frequency is 3.73 eV in the ab plane and 3.19 along c, with a root mean square of 3.56. On their own k-mesh, these sums have 0.85 states per eV and atom at the Fermi level.", "The resistivity times λ is 12.4 × 10⁻¹⁶ Ω m² in the ab plane and 16.3 along c, with a harmonic mean of 13.5."]}, "run_times": {"this_property": ["r²SCAN single point with band energies, 27 runs (24 atoms, 192 k-points): from 17 s (bands at 24 k-points) to 2.0 min (bands at 320 k-points) on 16 vCPUs (AMD EPYC), summing to 34 min.", "BoltzTraP2, band interpolation and Boltzmann transport, 6 runs (24 atoms, 16 bands): from 4 s (24 irreducible k-points) to 55 s (1,800 irreducible k-points) on 4 vCPUs (AMD EPYC), summing to 92 s.", "BoltzTraP2, band interpolation and Boltzmann transport (24 atoms, 16 bands, 4,884 irreducible k-points): 2.3 min on 32 vCPUs (Intel Xeon).", "Together these used 11 vCPU-hours."]}}